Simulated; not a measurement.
{"material": "Pd(001) on Sr-ended SrHfO₃(101) (orthorhombic perovskite structure)", "family": "metal films on oxides and halides", "design": {"metal": "Pd(001)", "substrate": "SrHfO3(101):Sr"}, "interface": "Pd(001) on Sr-ended SrHfO₃(101) (orthorhombic perovskite structure)", "metal_structure": "fcc", "model": "A clean film on a clean face, at 0 K. It is strained to a common cell with at least six of its atoms to a layer, and never to a smaller one or a multiple of that, even where the two lattices match, so it usually meets the face at many different sites. The work of adhesion is the work to part them, or twice the metal's surface energy if that is less. The contact angle follows from it by the Young–Dupré equation.", "method": "r²SCAN+rVV10 with PAW at 450 eV, in the DFT code. The learned potential PET-MAD searched for the face's reconstruction and the film's placing, and DFT relaxed the lowest that it found, with the ceramic's lower half held and the film's outer layers rigid. There is no dipole correction. Each material's crystal and surface energy, and an insulator's band edges, were calculated once beforehand, and aren't among this design's timed runs.", "check_against_measurements": {"summary": "The work of adhesion was compared with published wetting, mostly read at second hand (Harding 1970, Ogino 1973, Li 1992, Gladkikh 2015, and others). Nearly all is of liquid drops, whose works were divided by 0.78, the median ratio of the liquids' measured tensions to the calculated surface energies. On 46 pairs, changes were 0.73 J/m² off, against 0.84 for predicting none, but changes of substrate alone were no better than predicting none, and Fe, Co and Ni on silica came out about 1 J/m² too low. So the least change is supported only for a change of metal. A single contact angle, fitted to all pairs, does better, at 0.60. Pairs that reacted in the laboratory were left out, though some are allowed here, such as Ti on MgO. The angle was not scored, and the height and the barrier are unchecked. Three pairs that were found later, on Y₂O₃ and BaTiO₃, were missed by 0.4 to 0.6 J/m², and leave those figures nearly as they are. Only 16 of the listed crystals were compared, so the rest are unchecked, as are films of Sb, Bi and compounds.", "properties": {"work of adhesion": {"bar": "missed, with an error in a change of 0.73 J/m² where at most 0.45 was allowed, and 73% of signs right where 80% were needed", "least_change_taken_as_resolved": "0.8 J/m²"}}, "failed": {"a work of adhesion's change between two substrates": "an error in a change of 0.68 J/m², against a bar of 0.45 and 0.60 for predicting no change"}}, "warnings": ["This face's ending names its highest atoms, or an ionic crystal's highest cation, which needn't make up its whole outer plane."], "work_of_adhesion_J_per_m2": 1.3, "work_to_part_J_per_m2": 1.3, "work_to_part_before_sides_relax_J_per_m2": 1.6, "work_to_part_by_PET_MAD_J_per_m2": 0.94, "given_back_as_sides_relax_J_per_m2": {"film": 0.23, "ceramic": 0.07}, "contact_angle_degrees": 112, "metal_surface_energy_J_per_m2": 2.1, "ceramic_surface_energy_mean_of_both_faces_J_per_m2": 1.5, "first_layer_above_highest_ceramic_atom_angstrom": 2.34, "first_layer_to_nearest_ceramic_atom": {"Pd–O": {"least_angstrom": 2.17, "mean_angstrom": 2.92, "film_atoms": 9, "film_atoms_near_the_least": 4, "near_means_within_angstrom": 0.35}, "Pd–Hf": {"least_angstrom": 4.18, "mean_angstrom": 4.72, "film_atoms": 9, "film_atoms_near_the_least": 4, "near_means_within_angstrom": 0.35}, "Pd–Sr": {"least_angstrom": 2.76, "mean_angstrom": 3.04, "film_atoms": 9, "film_atoms_near_the_least": 7, "near_means_within_angstrom": 0.35}}, "in_the_top_angstrom_of_a_cell_of_the_bare_face": "4 O and 4 Sr", "area_angstrom2": 66.4, "film_principal_strains": [-0.012, -0.0141], "angle_as_laid_between_film_shortest_in_plane_bond_and_face_shortest_repeat_degrees": 0.0, "k_mesh": [3, 3, 1], "electron_barrier_with_HSE06_edges_eV": 3.15, "ceramic_HSE06_gap_on_its_mesh_eV": 5.88, "barrier_range_over_the_middle_atoms_eV": 0.28, "barrier_definition": "The bulk's HSE06 conduction edge, lined up on the electrostatic potential at the slab's middle atoms, less the slab's r²SCAN+rVV10 Fermi level. The range is the span of those atoms' line-ups. That span is between single sites of a thin, relaxed slab, and isn't the mean's error. In 173 test designs the innermost atoms alone moved the mean by at most about 0.25 eV.", "bulk_HSE06_and_r2SCAN_edges_seconds_on_16_CPUs": 79, "crystals": ["SrHfO₃ is indexed in Pnma, with a = 5.781 Å, b = 8.139 Å, c = 5.754 Å, as DFT relaxed it. It started from the Materials Project's entry mp-3378, which PET-MAD relaxed first."], "structure_relaxed_by_PET_MAD": {"cell_angstrom": [[0.0, 8.139, 0.0], [-8.156, 0.0, 0.0], [0.0, 0.0, 29.931]], "elements": ["O", "O", "O", "O", "Hf", "Hf", "Hf", "Hf", "O", "O", "O", "O", "Sr", "Sr", "O", "O", "O", "O", "Sr", "Sr", "O", "O", "O", "O", "Hf", "Hf", "Hf", "Hf", "O", "O", "O", "O", "Sr", "Sr", "O", "O", "O", "O", "Sr", "Sr", "O", "O", "O", "O", "Hf", "Hf", "Hf", "Hf", "O", "O", "O", "O", "Sr", "Sr", "O", "O", "O", "O", "Sr", "Sr", "Pd", "Pd", "Pd", "Pd", "Pd", "Pd", "Pd", "Pd", "Pd", "Pd", "Pd", "Pd", "Pd", "Pd", "Pd", "Pd", "Pd", "Pd", "Pd", "Pd", "Pd", "Pd", "Pd", "Pd", "Pd", "Pd", "Pd", "Pd", "Pd", "Pd", "Pd", "Pd", "Pd", "Pd", "Pd", "Pd"], "positions_angstrom": [[-6.122, 2.038, 5.5], [-4.033, 4.129, 5.71], [-4.033, 8.087, 5.711], [-1.865, 6.107, 5.634], [-6.05, 0.064, 5.914], [-2.015, 8.111, 5.94], [-2.015, 4.103, 5.939], [-6.05, 4.012, 5.914], [-2.011, 2.037, 6.118], [-8.111, 0.047, 6.132], [-8.111, 4.029, 6.132], [-6.13, 6.108, 6.062], [-4.105, 6.106, 7.646], [-8.143, 6.106, 7.68], [-5.843, 3.756, 7.849], [-5.844, 0.319, 7.849], [-2.254, 7.852, 7.866], [-2.255, 4.36, 7.866], [-8.049, 2.038, 7.774], [-3.907, 2.037, 7.86], [-1.764, 2.035, 9.518], [-8.105, 4.385, 9.659], [-8.106, 7.824, 9.66], [-5.722, 6.105, 9.631], [-1.977, 0.008, 9.923], [-6.075, 0.005, 9.916], [-6.074, 4.066, 9.916], [-1.978, 4.063, 9.923], [-6.416, 2.035, 10.115], [-4.029, 0.302, 10.154], [-4.029, 3.768, 10.154], [-2.215, 6.104, 10.237], [-0.009, 6.105, 11.829], [-4.134, 6.105, 11.838], [-1.723, 3.766, 11.942], [-1.719, 0.302, 11.942], [-6.309, 7.883, 11.94], [-6.308, 4.326, 11.94], [-3.91, 2.035, 12.02], [-8.021, 2.036, 12.07], [-5.793, 2.036, 13.785], [-4.013, 4.368, 13.703], [-4.013, 7.841, 13.7], [-1.63, 6.105, 13.751], [-6.053, 8.118, 14.021], [-6.054, 4.091, 14.022], [-1.978, 0.001, 14.027], [-1.978, 4.068, 14.026], [-2.324, 2.035, 14.172], [-8.089, 0.32, 14.224], [-8.09, 3.75, 14.222], [-6.354, 6.105, 14.208], [-4.073, 6.104, 15.77], [-0.101, 6.102, 15.896], [-5.786, 3.95, 16.048], [-5.776, 0.118, 16.047], [-2.192, 7.848, 16.03], [-2.192, 4.362, 16.03], [-7.889, 2.035, 16.005], [-4.045, 2.037, 15.968], [-5.491, 4.647, 18.108], [-2.597, 4.666, 18.132], [-8.113, 4.707, 18.616], [-5.389, 2.033, 18.672], [-2.612, 2.031, 18.626], [-8.094, 2.017, 18.799], [-5.488, 7.563, 18.108], [-2.592, 7.542, 18.13], [-8.11, 7.467, 18.619], [-6.659, 6.089, 20.423], [-4.04, 6.103, 20.079], [-1.399, 6.09, 20.445], [-6.697, 3.429, 20.562], [-4.011, 3.476, 20.452], [-1.344, 3.426, 20.558], [-6.694, 0.612, 20.56], [-4.011, 0.588, 20.455], [-1.346, 0.616, 20.557], [-5.381, 4.736, 22.485], [-2.662, 4.736, 22.485], [-8.1, 4.736, 22.485], [-5.381, 2.023, 22.485], [-2.662, 2.023, 22.485], [-8.1, 2.023, 22.485], [-5.381, 7.449, 22.485], [-2.662, 7.449, 22.485], [-8.1, 7.449, 22.485], [-6.74, 6.092, 24.431], [-4.022, 6.092, 24.431], [-1.303, 6.092, 24.431], [-6.74, 3.379, 24.431], [-4.022, 3.379, 24.431], [-1.303, 3.379, 24.431], [-6.74, 0.666, 24.431], [-4.022, 0.666, 24.431], [-1.303, 0.666, 24.431]]}, "structure_relaxed_by_DFT": {"cell_angstrom": [[0.0, 8.139, 0.0], [-8.156, 0.0, 0.0], [0.0, 0.0, 29.931]], "elements": ["O", "O", "O", "O", "Hf", "Hf", "Hf", "Hf", "O", "O", "O", "O", "Sr", "Sr", "O", "O", "O", "O", "Sr", "Sr", "O", "O", "O", "O", "Hf", "Hf", "Hf", "Hf", "O", "O", "O", "O", "Sr", "Sr", "O", "O", "O", "O", "Sr", "Sr", "O", "O", "O", "O", "Hf", "Hf", "Hf", "Hf", "O", "O", "O", "O", "Sr", "Sr", "O", "O", "O", "O", "Sr", "Sr", "Pd", "Pd", "Pd", "Pd", "Pd", "Pd", "Pd", "Pd", "Pd", "Pd", "Pd", "Pd", "Pd", "Pd", "Pd", "Pd", "Pd", "Pd", "Pd", "Pd", "Pd", "Pd", "Pd", "Pd", "Pd", "Pd", "Pd", "Pd", "Pd", "Pd", "Pd", "Pd", "Pd", "Pd", "Pd", "Pd"], "positions_angstrom": [[-6.122, 2.038, 5.5], [-4.033, 4.129, 5.71], [-4.033, 8.087, 5.711], [-1.865, 6.107, 5.634], [-6.05, 0.064, 5.914], [-2.015, 8.111, 5.94], [-2.015, 4.103, 5.939], [-6.05, 4.012, 5.914], [-2.011, 2.037, 6.118], [-8.111, 0.047, 6.132], [-8.111, 4.029, 6.132], [-6.13, 6.108, 6.062], [-4.105, 6.106, 7.646], [-8.143, 6.106, 7.68], [-5.843, 3.756, 7.849], [-5.844, 0.319, 7.849], [-2.254, 7.852, 7.866], [-2.255, 4.36, 7.866], [-8.049, 2.038, 7.774], [-3.907, 2.037, 7.86], [-1.764, 2.035, 9.518], [-8.105, 4.385, 9.659], [-8.106, 7.824, 9.66], [-5.722, 6.105, 9.631], [-1.977, 0.008, 9.923], [-6.075, 0.005, 9.916], [-6.074, 4.066, 9.916], [-1.978, 4.063, 9.923], [-6.416, 2.035, 10.115], [-4.029, 0.302, 10.154], [-4.029, 3.768, 10.154], [-2.215, 6.104, 10.237], [-0.022, 6.105, 11.79], [-4.136, 6.105, 11.812], [-1.718, 3.761, 11.943], [-1.718, 0.308, 11.943], [-6.315, 7.874, 11.945], [-6.316, 4.335, 11.945], [-3.915, 2.035, 12.001], [-8.019, 2.034, 12.048], [-5.816, 2.034, 13.78], [-4.016, 4.367, 13.689], [-4.016, 7.841, 13.69], [-1.641, 6.104, 13.723], [-6.05, 8.111, 14.001], [-6.05, 4.097, 14.0], [-1.979, 0.001, 14.0], [-1.979, 4.067, 14.0], [-2.316, 2.034, 14.159], [-8.089, 0.292, 14.236], [-8.089, 3.777, 14.237], [-6.334, 6.104, 14.253], [-4.085, 6.104, 15.732], [-0.15, 6.102, 15.847], [-5.756, 3.9, 16.043], [-5.756, 0.168, 16.044], [-2.224, 7.818, 16.01], [-2.226, 4.388, 16.01], [-7.778, 2.034, 15.967], [-4.009, 2.035, 15.936], [-5.479, 4.66, 18.1], [-2.597, 4.664, 18.127], [-8.11, 4.716, 18.539], [-5.414, 2.03, 18.599], [-2.649, 2.03, 18.576], [-8.129, 2.024, 18.708], [-5.478, 7.542, 18.1], [-2.595, 7.536, 18.126], [-8.108, 7.472, 18.541], [-6.671, 6.095, 20.362], [-4.044, 6.1, 20.058], [-1.398, 6.095, 20.373], [-6.716, 3.429, 20.472], [-4.028, 3.472, 20.389], [-1.353, 3.432, 20.472], [-6.714, 0.622, 20.472], [-4.028, 0.588, 20.39], [-1.354, 0.619, 20.472], [-5.391, 4.739, 22.384], [-2.672, 4.739, 22.384], [-8.11, 4.739, 22.384], [-5.391, 2.026, 22.384], [-2.672, 2.026, 22.384], [-8.11, 2.026, 22.384], [-5.391, 7.452, 22.384], [-2.672, 7.452, 22.384], [-8.11, 7.452, 22.384], [-6.75, 6.096, 24.33], [-4.032, 6.096, 24.33], [-1.313, 6.096, 24.33], [-6.75, 3.383, 24.33], [-4.032, 3.383, 24.33], [-1.313, 3.383, 24.33], [-6.75, 0.67, 24.33], [-4.032, 0.67, 24.33], [-1.313, 0.67, 24.33]]}, "run_times": ["search of a film's placings with PET-MAD (96 atoms): 51 s on 16 vCPUs (Intel Xeon).", "r²SCAN+rVV10 relaxation of a slab, 5 runs (36 to 96 atoms): 37 to 282 s each on 16 vCPUs (AMD EPYC, Intel Xeon).", "r²SCAN+rVV10 levels of a slab (96 atoms): 68 s on 16 vCPUs (AMD EPYC)."]}